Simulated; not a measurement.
{"formula": "In2Si2O7", "space_group": "C2/m", "property": "refractive index and optical absorption", "method": {"name": "r²SCAN by independent particles, moved to HSE06's gap, without excitons, local fields, phonons or spin–orbit coupling", "program": "dft", "known_error": "In our tests on 54 crystals with direct gaps over 1.2 eV, it missed the refractive index measured below the gap by 3% on average, while Abbe numbers were about a quarter too high, and absorption near the edge was often only half the measured."}, "notes": ["The remaining notes are on the crystal's structure and ground state.", "The gap in r²SCAN is typically 20 to 30% too narrow, by our tests."], "structure": {"cell": {"a": 6.65, "b": 8.634, "c": 4.711, "beta": 102.82}, "sites": [["In", "4g", 0, 0.3078, 0], ["Si", "4i", 0.2201, 0, 0.4101], ["O", "2c", 0, 0, 0.5], ["O", "4i", 0.3897, 0, 0.7171], ["O", "8j", 0.2349, 0.1558, 0.2186]], "relaxed_in": "r²SCAN", "starting_structure": "a measured one from the Crystallography Open Database"}, "values": {"refractive_index_at_long_wavelengths": 1.74, "electronic_permittivity": 3.02, "refractive_index_at_589_nm": 1.76, "refractive_index_at_589_nm_by_polarisation": {"along c": 1.72, "along b": 1.76, "perpendicular to the bc plane": 1.79}, "birefringence_at_long_wavelengths": 0.064, "birefringence_at_589_nm": 0.069, "abbe_number": 54, "onset_of_direct_absorption_at_1_per_μm_eV": 4.93, "onset_above_band_gap_eV": 0.21, "onset_of_direct_absorption_at_10_per_μm_eV": 6.36, "direct_absorption_at_589_nm_per_μm": 0, "efficiency_of_an_ideal_solar_cell_0.5_μm_thick_by_direct_absorption_percent": 0.0}, "ground_state": {"method": "r²SCAN", "program": "dft", "energy_above_hull_meV_per_atom": 0, "magnetic_order": "none"}, "notes_on_the_results": {"notes": ["Every transition is moved up by 1.16 eV, which makes the least direct gap 4.79 eV, as in HSE06. The band gap in HSE06 is 4.72 eV, and without phonons nothing is absorbed between the two.", "The transition across r²SCAN's least direct gap, at Γ, is allowed: its Kane energy 2|p|²/m is 1.1 eV, as a mean over polarisations.", "Some polarisation reaches 1 per μm at 4.81 eV, and at 5.56 eV all of them do, a spread of 0.75 eV.", "Up to 12 eV, the mean ε₂, smoothed, has peaks of 1.7 at 7.8 eV and 3.3 at 11.7 eV.", "The onsets share the error of HSE06's gap. In our tests on crystals other than halides to which it gave 4 to 6 eV, HSE06 missed 14 measured band gaps by 0.4 eV on average, nearly always too narrow, and 28 edges of absorption by as much, either way."]}, "run_times": {"this_property": ["HSE06 single point with band energies (11 atoms, 48 k-points, bands at 3 k-points): 31 s on 16 vCPUs (AMD EPYC).", "r²SCAN single point with independent-particle optics, 2 runs (11 atoms, 144 k-points): 19 s (1 k-point for the optics, 19 empty bands) and 6.8 min (31 empty bands) on 4 vCPUs (Intel Xeon).", "Together these used 37 vCPU-minutes."]}}